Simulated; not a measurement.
{"film": "amorphous In–Mg oxide (In:Mg = 5:1)", "defect": "one added H", "series": "Added H atoms in amorphous In–Mg oxide (In:Mg = 5:1), from site to site", "method": "Plane-wave PAW DFT in our DFT code, at the one k-point (¼, ¼, ¼) and at the film's own fixed lattice. r²SCAN found the structures, with the middle of a smooth cutoff at 330 eV in the searches and then at 540 eV. HSE06, DD-PBE0 and HISS are single points at those structures, at 510 eV. DD-PBE0 has 1/ε∞ = 0.254 of exact exchange, by the film's calculated ε∞, and HISS is a double range-separated hybrid. An even number of electrons was relaxed without spin, and then tested for a lower magnetic state in r²SCAN, but in the hybrids only at saddles with a narrow gap. \"HSE06, relaxed\" is no single point, but has each structure converged again in HSE06. At each charge DFT relaxed starting structures about the site, and for a full shell that stayed there a learned potential proposed more. The lowest form at the site was taken, which needn't be the lowest in the cell. Where hops were searched, it then settled, step by step, into any lower minimum that it reaches with its electrons kept, either over less than 0.2 eV or, if that minimum is no hop away, by a way no higher than its lowest hop. Values are for the settled form unless they say otherwise. H was searched throughout one sphere, of radius 3.5 Å about an O, so its forms lie at different places. At +1 it's a hydroxyl. At −1 it was searched as H⁻ on metal, and separately as a hydroxyl beside two electrons that metals trap within 4.2 Å of the H, and a level takes the lower of those in each method unless it says otherwise. That second search mostly began by drawing two metals together as the O between them made way, or by making room for a lone pair on any Sn, Sb or Ge. It had no learned potential, hops or settling, so how fast its form arises is unknown, and charge 0 wasn't started from it. A hop moves an O or H by over 1.5 Å to another site, or changes what an H is bonded to. It keeps any trapped electrons at every minimum and saddle on its way, and in r²SCAN has a barrier back of at least 0.15 eV. Its barrier is r²SCAN's highest saddle over the start, with no zero-point energy or correction for images. Where it has several, those within 0.1 eV of that one were tested too, and some lower ones, as where its prefactor is large. Its rate adds the waiting time over any of them that lengthens the wait by a quarter or more in some method. An untested one may still be the slowest. A rate is along that one way, and counts no time in any minimum but the start. A hop's end may fall further. A single hop may be undone, so these aren't the activation energies of diffusion. Climbing-image nudged elastic bands (NEBs) ran towards the likeliest neighbouring minima. A saddle was sought at each hump, and any that converged was relaxed down both sides, until saddles, or NEBs with no hump, joined the two ends, or a few rounds had run. The lowest hops found are given, with each sort of end in turn. Rates are from harmonic transition-state theory with quantum modes and no thermal expansion, times Skodje and Truhlar's tunnelling factor for a parabolic barrier. A prefactor is one saddle's rate divided by exp(−barrier/kT), so it includes the zero-point energy, which the barrier leaves out. Every method's rate has r²SCAN's prefactor, in which any other mode within 15 cm⁻¹ of zero counts as 15. The modes are the whole cell's, at the lower cutoff. Structures and charges are r²SCAN's. A metal counts as bonded to O and to H within 2.65 and 2.45 Å for In and 2.65 and 2.45 Å for Mg. A bond to O is broken or made if it passes that by 0.15 Å on both sides. Coordinates are in Å from the O, the vacant site, the H or the middle of two H.", "film's_making": "The film is modelled by 6 cubic and periodic cells of 145 atoms, with no surface and no hydrogen of their own. They're fully oxidised (In at +3, Mg at +2), so no cation dopes them, and they have no carriers. A learned potential cooled each from a melt, at 30 K/ps from 1,900 to 700 K, at no pressure. Its cations began mixed at random, and cells so small can't show whether they would separate. 2 more of this film's cells were dropped for beginning to crystallise. r²SCAN relaxed the cells to zero pressure, though a cube keeps a shear stress, mostly of 1 to 2 GPa, and aged them: it put a vacancy (neutral, and +2) or a proton at each O, or a hydride beside each metal atom, relaxed, undid that and relaxed again, and kept forms that were over 0.04 eV lower with no O–O or metal–metal bond. A wider search can still find lower ones. A sputtered or ALD film isn't made so, and its structure may differ.", "known_errors": "A random sample of defects was repeated, across some tens of amorphous oxides of In or Sn with various other cations. At the same structures, 55 r²SCAN barriers differed in VASP by 0.04 eV (root mean square; 5% of their mean). Against the RPA at the same structures, 227 barriers differed by 14% of their mean in r²SCAN, 8% in HSE06, 7% in DD-PBE0 and 18% in HISS (root mean squares). On average r²SCAN's were 7% lower, and HISS's 7% higher. The following tests are of the same methods in amorphous In–Ga–Zn oxides, and not in this film. At 34 sites r²SCAN's search was repeated with twice the effort and another seed. Of their 50 lowest barriers, 37 stayed within 0.05 eV. The rest moved by a median of 24%, and three several-fold, mostly as the defect began in another form. At the full cutoff and with opposite finite differences, 12 hops' r²SCAN prefactors moved by 0.08 of a decade (root mean square; 20%), but the harmonic approximation itself wasn't tested. Converged again in cells eight times as large, in r²SCAN at the lower cutoff, 61 barriers moved by 0.10 eV (root mean square; 12% of their mean), and most where the defect rearranges the film widely. Nine more had saddles whose filled level lay over r²SCAN's conduction edge or within 0.3 eV of it, and at least four of those ionised. Even with their electrons kept at the defect, the nine fell by 25% on average (17% in HSE06 at those structures), and two by over 75%. ", "lab_check": "Nothing that this method gives for defects in this film has been checked against measurements. Against six measured amorphous oxides with Sn or Mg, HSE06's gaps were on average 31% too narrow, and HISS's and DD-PBE0's 12 and 15% off (root mean squares). What follows is of the same method in oxides of In, Ga and Zn alone. We found no measurement of single hops in a film, or of H⁻'s, so only H⁺'s long-range diffusion was tested. For H⁺ in crystalline In₂O₃, HSE06's diffusivity at 450 °C was 6 times the measured one, within our bar of 30 times, but its activation energy was 44% (0.21 eV) too high, which misses our bar of 25%. In amorphous InGaZnO₄, HSE06's diffusivity (a geometric mean of eight cells) was off from four measured ones by a factor of 12 (from the logarithms' root mean square), within the bar of 30, being about 12 times too low at 100 °C and 19 times too high at 400. Its activation energy was 54% (0.44 eV) over the slope through those four, which misses the bar of 25%, and the other methods' were 46 to 68% over. The search was widened after the first comparison, in which HSE06 had a factor of 14 and 61%. The four are from one study, by way of a later paper's figure, of films rich in H whose ratio we took to be 1:1:1, and don't lie on one line: deuterium's slope up to 200 °C is 0.89 eV, and H's from 300 °C is 1.29. In crystalline ZnO, where we set no bar as measured slopes disagree, HSE06's diffusivity at 300 °C was about 85 times two measured ones, which traps may lower. Models of films' anneals and transistors' drift that were built on like calculations have missed their tests against measurements.", "cell": {"atoms": "In50 Mg10 O85", "side_Å": 12.41, "film's_density_g/cm³": 6.47}, "site": "cell 1, site 78, an O that was chosen at random, apart from its cell's others", "charges": [{"charge": "+1", "start": {"hydrogen_is": "a hydroxyl", "hydrogen": [{"nearest_O_Å": 1.007, "next_O_Å": 1.6, "between_those_O_Å": 2.59, "nearest_O's_metals": "In at 2.16 Å (6 O), In at 2.19 Å (5 O), In at 2.21 Å (6 O)", "Bader_charge_e": 0.62}]}, "search": "31 relaxations at neighbouring places, 80 NEBs and 104 saddles", "hops": [{"hop": "the proton moves to another O", "saddles_on_the_way": 1, "H_moves_Å": [3.23], "film's_change": {"furthest_move": "O by 0.35 Å", "bonds_made": "1 In–O"}, "saddle": {"its_unstable_mode_moves_most": "H", "hydrogen": [{"nearest_O_Å": 1.214, "next_O_Å": 1.24, "between_those_O_Å": 2.39, "nearest_O's_metals": "In at 2.16 Å (5 O), In at 2.19 Å (6 O), In at 2.28 Å (6 O)", "Bader_charge_e": 0.6}], "atoms_within_3.5_Å_of_the_moving_H_xyz": "H 0.00 0.00 0.00; O -0.26 -0.07 -1.18; O -0.05 0.52 1.12; In -1.03 1.87 -0.28; O -0.42 -2.18 0.82; In -2.23 -1.02 0.82; In 1.95 1.32 1.19; In -0.30 -2.26 -1.34; O 0.89 2.77 -0.23; O 2.65 -0.81 1.23; O -2.91 0.93 0.21; O 1.83 -2.23 -1.65; In -0.90 0.26 -3.22; In 1.28 -2.15 2.29; O 3.12 1.25 -0.58; O -2.48 -2.08 -1.13; In -0.52 0.85 3.29; In 3.20 -0.78 -1.03", "imaginary_wavenumber_cm⁻¹": 1103}, "end": {"hydrogen_is": "a hydroxyl", "hydrogen": [{"nearest_O_Å": 1.024, "next_O_Å": 1.6, "between_those_O_Å": 2.61, "nearest_O's_metals": "In at 2.12 Å (5 O), In at 2.30 Å (6 O), In at 2.32 Å (6 O)", "Bader_charge_e": 0.6}]}, "end_over_the_start_eV": {"r²SCAN": 0.0, "HSE06": -0.03, "DD-PBE0": -0.03, "HISS": -0.06, "HSE06, relaxed": -0.03}, "barrier_eV": {"r²SCAN": 0.76, "HSE06": 0.79, "DD-PBE0": 0.8, "HISS": 0.84, "HSE06, relaxed": 0.8}, "barrier's_range_across_methods": {"eV": 0.08, "percent_of_their_mean": 10}, "zero-point_change_eV": -0.13, "rates": {"100 °C": {"prefactor_THz": 710.0, "log10_of_the_rate_per_second": {"r²SCAN": 4.5, "HSE06": 4.2, "DD-PBE0": 4.1, "HISS": 3.5, "HSE06, relaxed": 4.1}, "range_in_decades": 1.0, "H's_rate_over_D's": 5.3}, "250 °C": {"prefactor_THz": 170.0, "log10_of_the_rate_per_second": {"r²SCAN": 6.9, "HSE06": 6.6, "DD-PBE0": 6.6, "HISS": 6.1, "HSE06, relaxed": 6.6}, "range_in_decades": 0.7, "H's_rate_over_D's": 3.0}, "400 °C": {"prefactor_THz": 92.0, "log10_of_the_rate_per_second": {"r²SCAN": 8.2, "HSE06": 8.1, "DD-PBE0": 8.0, "HISS": 7.7, "HSE06, relaxed": 8.0}, "range_in_decades": 0.6, "H's_rate_over_D's": 2.3}}}, {"hop": "the proton moves to another O", "saddles_on_the_way": 1, "H_moves_Å": [2.12], "film's_change": {"furthest_move": "In by 0.74 Å", "move_over_0.5_Å": "2 In", "bonds_broken": "1 In–O", "bonds_made": "2 In–O"}, "saddle": {"its_unstable_mode_moves_most": "H", "hydrogen": [{"nearest_O_Å": 1.218, "next_O_Å": 1.23, "between_those_O_Å": 2.44, "nearest_O's_metals": "In at 2.12 Å (5 O), In at 2.17 Å (5 O), In at 2.39 Å (6 O)", "Bader_charge_e": 0.6}], "atoms_within_3.5_Å_of_the_moving_H_xyz": "H 0.00 0.00 0.00; O -0.94 -0.58 0.52; O 0.88 0.64 -0.58; In 1.14 1.14 1.58; In -1.19 -1.21 -1.54; O 2.07 -0.69 1.52; O 0.70 -2.24 -1.44; O -1.84 0.75 -2.04; In 0.13 1.54 -2.44; O -0.69 1.38 2.57; In -2.53 0.34 1.58; In 2.38 -2.24 0.06; In -0.93 -2.76 1.51; In 3.01 1.13 -1.09; O 1.58 2.99 0.57", "imaginary_wavenumber_cm⁻¹": 983}, "end": {"hydrogen_is": "a hydroxyl", "hydrogen": [{"nearest_O_Å": 0.987, "next_O_Å": 1.75, "between_those_O_Å": 2.71, "nearest_O's_metals": "In at 2.13 Å (5 O), In at 2.20 Å (5 O), In at 2.40 Å (6 O)", "Bader_charge_e": 0.59}]}, "end_over_the_start_eV": {"r²SCAN": 0.75, "HSE06": 0.76, "DD-PBE0": 0.76, "HISS": 0.78, "HSE06, relaxed": 0.76}, "barrier_eV": {"r²SCAN": 0.91, "HSE06": 0.98, "DD-PBE0": 0.99, "HISS": 1.1, "HSE06, relaxed": 0.99}, "barrier's_range_across_methods": {"eV": 0.18, "percent_of_their_mean": 19}, "zero-point_change_eV": -0.16, "rates": {"100 °C": {"prefactor_THz": 1200.0, "log10_of_the_rate_per_second": {"r²SCAN": 2.8, "HSE06": 1.8, "DD-PBE0": 1.7, "HISS": 0.3, "HSE06, relaxed": 1.8}, "range_in_decades": 2.5, "H's_rate_over_D's": 2.7}, "250 °C": {"prefactor_THz": 440.0, "log10_of_the_rate_per_second": {"r²SCAN": 5.8, "HSE06": 5.2, "DD-PBE0": 5.1, "HISS": 4.1, "HSE06, relaxed": 5.1}, "range_in_decades": 1.8, "H's_rate_over_D's": 2.2}, "400 °C": {"prefactor_THz": 270.0, "log10_of_the_rate_per_second": {"r²SCAN": 7.6, "HSE06": 7.1, "DD-PBE0": 7.0, "HISS": 6.2, "HSE06, relaxed": 7.0}, "range_in_decades": 1.4, "H's_rate_over_D's": 1.9}}}, {"hop": "the proton moves to another O", "saddles_on_the_way": 1, "H_moves_Å": [1.84], "film's_change": {"furthest_move": "In by 0.62 Å", "move_over_0.5_Å": "1 In", "bonds_broken": "1 In–O", "bonds_made": "1 In–O"}, "saddle": {"its_unstable_mode_moves_most": "H", "hydrogen": [{"nearest_O_Å": 1.212, "next_O_Å": 1.27, "between_those_O_Å": 2.48, "nearest_O's_metals": "In at 2.14 Å (5 O), In at 2.19 Å (5 O), In at 2.29 Å (6 O)", "Bader_charge_e": 0.6}], "atoms_within_3.5_Å_of_the_moving_H_xyz": "H 0.00 0.00 0.00; O -0.92 0.79 0.09; O 1.07 -0.69 0.01; In 0.64 2.25 -0.05; In -0.13 -2.10 1.18; O -0.55 -0.55 2.57; O -1.78 -1.98 -0.38; O 1.70 1.55 -1.73; In 1.79 -0.50 -2.20; In -1.70 1.07 2.12; O -1.67 0.13 -2.60; In -2.25 1.79 -1.47; In 3.08 -0.29 0.94; O 2.39 2.08 1.04", "imaginary_wavenumber_cm⁻¹": 1109}, "end": {"hydrogen_is": "a hydroxyl", "hydrogen": [{"nearest_O_Å": 0.983, "next_O_Å": 1.92, "between_those_O_Å": 2.89, "nearest_O's_metals": "In at 2.24 Å (6 O), In at 2.30 Å (6 O), In at 2.43 Å (7 O)", "Bader_charge_e": 0.57}]}, "end_over_the_start_eV": {"r²SCAN": 0.62, "HSE06": 0.66, "DD-PBE0": 0.66, "HISS": 0.71, "HSE06, relaxed": 0.66}, "barrier_eV": {"r²SCAN": 0.95, "HSE06": 1.05, "DD-PBE0": 1.05, "HISS": 1.18, "HSE06, relaxed": 1.04}, "barrier's_range_across_methods": {"eV": 0.23, "percent_of_their_mean": 22}, "zero-point_change_eV": -0.15, "rates": {"100 °C": {"prefactor_THz": 4600.0, "log10_of_the_rate_per_second": {"r²SCAN": 2.8, "HSE06": 1.5, "DD-PBE0": 1.4, "HISS": -0.3, "HSE06, relaxed": 1.6}, "range_in_decades": 3.2, "H's_rate_over_D's": 5.0}, "250 °C": {"prefactor_THz": 1100.0, "log10_of_the_rate_per_second": {"r²SCAN": 5.9, "HSE06": 5.0, "DD-PBE0": 4.9, "HISS": 3.6, "HSE06, relaxed": 5.0}, "range_in_decades": 2.3, "H's_rate_over_D's": 2.9}, "400 °C": {"prefactor_THz": 590.0, "log10_of_the_rate_per_second": {"r²SCAN": 7.7, "HSE06": 6.9, "DD-PBE0": 6.9, "HISS": 5.9, "HSE06, relaxed": 7.0}, "range_in_decades": 1.8, "H's_rate_over_D's": 2.3}}}], "notes": ["It also shifts to and from a neighbouring place, over less than 0.2 eV and with too low a barrier back to count as a hop."]}, {"charge": "−1", "start": {"hydrogen_is": "H on metal", "hydrogen": [{"nearest_O_Å": 2.448, "its_metals": "In at 1.75 Å (4 O), In at 2.31 Å (6 O)", "Bader_charge_e": -0.41}]}, "search": "43 relaxations at neighbouring places, 20 NEBs and 30 saddles", "ionising": "It can give electrons to the conduction band, as it becomes a hydroxyl. In r²SCAN the lowest such way found has its top 1.74 eV over the start. That is only an upper bound, and has no rate, since the band lies well over its true edge at this k-point.", "hops": [{"hop": "H moves among the metals", "saddles_on_the_way": 3, "at_the_highest": "a rearrangement on the way", "H_moves_Å": [2.47], "film's_change": {"furthest_move": "O by 1.26 Å", "move_over_0.5_Å": "3 O and 2 In", "bonds_broken": "6 In–O and 1 Mg–O", "bonds_made": "4 In–O"}, "saddle": {"its_unstable_mode_moves_most": "O", "hydrogen": [{"nearest_O_Å": 2.603, "its_metals": "In at 1.85 Å (4 O), In at 1.95 Å (4 O)", "Bader_charge_e": -0.47}], "moving_O's_metals": "In at 2.12 Å (6 O), In at 2.12 Å (4 O), In at 2.12 Å (6 O)", "atoms_within_3.5_Å_of_the_moving_O_xyz": "O 0.00 0.00 0.00; In 1.09 1.56 -0.94; In -1.42 -1.57 -0.04; In 0.78 -0.05 1.97; H -0.23 -2.36 -1.37; O 2.10 1.44 1.04; O -0.96 -1.67 2.00; In 1.51 -1.80 -1.62; In -1.62 2.17 0.99; O 1.43 0.13 -2.58; O -0.86 1.12 2.61; O -0.74 1.76 -2.29; O -2.40 -0.97 -1.83; O -0.10 3.20 -0.05", "imaginary_wavenumber_cm⁻¹": 139}, "end": {"hydrogen_is": "H on metal", "hydrogen": [{"nearest_O_Å": 2.53, "its_metals": "In at 1.94 Å (4 O), In at 2.01 Å (5 O), In at 2.27 Å (5 O)", "Bader_charge_e": -0.5}]}, "end_over_the_start_eV": {"r²SCAN": 0.18, "HSE06": 0.18, "DD-PBE0": 0.19, "HISS": 0.21, "HSE06, relaxed": 0.18}, "barrier_eV": {"r²SCAN": 0.4, "HSE06": 0.43, "DD-PBE0": 0.44, "HISS": 0.47, "HSE06, relaxed": 0.42}, "barrier's_range_across_methods": {"eV": 0.07, "percent_of_their_mean": 16}, "zero-point_change_eV": 0.0, "rates": {"100 °C": {"prefactor_THz": 8.7, "log10_of_the_rate_per_second": {"r²SCAN": 7.5, "HSE06": 7.1, "DD-PBE0": 7.0, "HISS": 6.6, "HSE06, relaxed": 7.3}, "range_in_decades": 0.9, "H's_rate_over_D's": 0.9}, "250 °C": {"prefactor_THz": 9.3, "log10_of_the_rate_per_second": {"r²SCAN": 9.1, "HSE06": 8.8, "DD-PBE0": 8.8, "HISS": 8.4, "HSE06, relaxed": 8.9}, "range_in_decades": 0.7, "H's_rate_over_D's": 1.0}, "400 °C": {"prefactor_THz": 9.5, "log10_of_the_rate_per_second": {"r²SCAN": 10.0, "HSE06": 9.7, "DD-PBE0": 9.7, "HISS": 9.4, "HSE06, relaxed": 9.8}, "range_in_decades": 0.5, "H's_rate_over_D's": 1.0}}}, {"hop": "from H on metal to a hydroxyl", "saddles_on_the_way": 2, "H_moves_Å": [3.25], "film's_change": {"furthest_move": "In by 0.92 Å", "move_over_0.5_Å": "1 In and 2 O", "bonds_broken": "5 In–O", "bonds_made": "1 In–O"}, "saddle": {"its_unstable_mode_moves_most": "H", "hydrogen": [{"nearest_O_Å": 1.496, "its_metals": "In at 1.88 Å (4 O), In at 2.14 Å (4 O)", "Bader_charge_e": -0.13}], "atoms_within_3.5_Å_of_the_moving_H_xyz": "H 0.00 0.00 0.00; O 0.99 -1.12 0.00; In 0.84 1.04 -1.32; In -1.78 1.14 0.26; In 1.54 -0.77 2.04; O 0.04 -0.10 -2.89; O -1.50 1.16 2.36; In 0.08 -2.16 -2.18; O -2.97 -0.50 0.85; O -1.04 3.16 0.44; O 1.40 1.21 2.89; O 2.87 1.39 -1.41; O -2.71 1.51 -1.59", "imaginary_wavenumber_cm⁻¹": 1220}, "end": {"hydrogen_is": "a hydroxyl", "hydrogen": [{"nearest_O_Å": 0.971, "next_O_Å": 2.3, "between_those_O_Å": 3.09, "nearest_O's_metals": "In at 2.17 Å (5 O), In at 2.59 Å (6 O)", "Bader_charge_e": 0.55}], "trapped_electrons": {"of_the_highest_filled_level": "In with 3 O has 26% (and gains 0.80 e), In with 4 O has 11% (and gains 0.29 e)", "closest_of_those_metals": "In–In at 2.85 Å, against 3.05 in the perfect film"}}, "end_over_the_start_eV": {"r²SCAN": -0.53, "HSE06": -0.8, "DD-PBE0": -0.8, "HISS": -0.88, "HSE06, relaxed": -0.8}, "barrier_eV": {"r²SCAN": 0.9, "HSE06": 0.81, "DD-PBE0": 0.83, "HISS": 0.89, "HSE06, relaxed": 0.81}, "barrier's_range_across_methods": {"eV": 0.09, "percent_of_their_mean": 10}, "zero-point_change_eV": -0.03, "rates": {"100 °C": {"prefactor_THz": 50.0, "log10_of_the_rate_per_second": {"r²SCAN": 1.6, "HSE06": 2.7, "DD-PBE0": 2.5, "HISS": 1.7, "HSE06, relaxed": 2.7}, "range_in_decades": 1.2, "H's_rate_over_D's": 3.4}, "250 °C": {"prefactor_THz": 21.0, "log10_of_the_rate_per_second": {"r²SCAN": 4.7, "HSE06": 5.5, "DD-PBE0": 5.4, "HISS": 4.7, "HSE06, relaxed": 5.5}, "range_in_decades": 0.8, "H's_rate_over_D's": 2.1}, "400 °C": {"prefactor_THz": 16.0, "log10_of_the_rate_per_second": {"r²SCAN": 6.5, "HSE06": 7.1, "DD-PBE0": 7.0, "HISS": 6.5, "HSE06, relaxed": 7.1}, "range_in_decades": 0.6, "H's_rate_over_D's": 1.8}}}]}], "note_on_the_runs": "A run of rough relaxations has up to four, with the time of all and the steps of the longest.", "run_times": ["rough r²SCAN relaxations of a search, in our DFT code, 21 runs (146 atoms): 109 to 1,130 s each on 4 vCPUs (AMD EPYC, Intel Xeon).", "rough r²SCAN bands, with their saddles and descents, in our DFT code, 100 runs (146 atoms): 244 to 5,592 s each on 4 vCPUs (AMD EPYC, Intel Xeon).", "r²SCAN saddle search and single point, in our DFT code, 6 runs (146 atoms): 166 to 428 s each on 8 vCPUs (AMD EPYC, Intel Xeon).", "single points in HSE06, DD-PBE0, HISS, with the search for lower states, in our DFT code, 10 runs (146 atoms): 35 to 52 s each on one H100.", "HSE06 saddle search and single point, in our DFT code, 5 runs (146 atoms): 25 to 36 s each on one H100.", "r²SCAN relaxation and single point, in our DFT code, 5 runs (146 atoms): 136 to 285 s each on 8 vCPUs (AMD EPYC, Intel Xeon).", "HSE06 relaxation and single point, in our DFT code, 5 runs (146 atoms): 20 to 29 s each on one H100.", "the whole cell's rough r²SCAN force constants, by finite differences, in our DFT code, 7 runs (146 atoms): 139 to 164 s each on one H100."]}